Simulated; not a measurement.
{"material": "Ni₂Si on CdS(0001)", "family": "semiconductors under one contact", "design": {"semiconductor": "CdS", "face": "(0001)", "contact": "Ni2Si"}, "name": "Ni₂Si on CdS(0001)", "semiconductor": "CdS", "semiconductor_face": "(0001)", "contact": "Ni2Si", "contact_structure": "Co₂Si type", "contact_space_group": "Pnma", "spin": "none, so any magnetic order is left out", "terminating_element": null, "segregated_element": null, "method": "Periodic cells of alternating semiconductor and contact, each with two interfaces and its own orientation of the contact, which takes the strain. The learned potential PET-MAD chose each cell's endings and arrangement. Our DFT code then relaxed all but the semiconductor's middle in r²SCAN (PAW, 480 eV). A barrier joins r²SCAN's Fermi level to the bulk's HSE06 band edges through the electrostatic potential in that middle, with spin–orbit coupling in the valence edge. It is the named face's, and the interface energy is the mean of that face's and the opposite one's. The interface energy is against the bulk semiconductor and the strained contact, whose strain energy is the learned potential's, at the chemical potentials given, which are in the middle of any range that is left free, and against the pure element for any added atoms. That with no reservoir has each cell at the potentials that favour it least, of those that the two crystals allow. A relaxation has settled once its forces are under 0.12 eV/Å and the next step promises under 0.03 eV, or once they are under 0.35 eV/Å and two steps have gained under 0.03 eV.", "check_against_measurements": {"summary": "The calculated electron barriers were compared with 84 published values, for cleanly laid metals and a few silicides on 16 semiconductors, and their difference between two semiconductors under one contact was 0.42 eV off (root mean square), or 0.38 eV without two partly finished cases. Diamond, SiC, GaN and ZnO were then set aside, as their barriers had been 0.6 to 1.2 eV off in separate checks of changing the contact, and on the other eleven it was 0.30 eV off, against 0.58 eV for predicting none, with barriers that were 0.16 eV too low on average, and nearly 0.4 eV on ZnS, ZnTe and CdTe. The difference between two contacts on one III–V crystal was worse than predicting none, and so was that between two nitrides or other such compounds on Si or Ge. On Ge, counting a later comparison, six of the seven contacts that were calculated under 0.35 eV measure 0.49 to 0.60. The ordered alloys, InAs, GaSb, AlSb, AlP, BP, BAs, BeTe, CdSe, the polar faces of CdS, compound contacts on any of these but Si and Ge, hole barriers, interface energies and the effect of changing the face are unchecked.", "properties": {"electron barrier": {"bar": "missed, with an error in a change of 0.42 eV, against a bar of 0.40 and 1.50 for predicting no change, once two partly finished cases are counted", "least_change_taken_as_resolved": "0.45 eV"}}, "failed": {"a barrier's change between two contacts on one III–V crystal": "an error in a change of 0.22 eV, against a bar of 0.40 and 0.17 for predicting no change", "a barrier's change between two nitrides or other such compounds on Si or Ge": "an error in a change of 0.36 eV, against a bar of 0.40 and 0.26 for predicting no change"}}, "notes": ["on this polar face the barrier is rough, as the potential's slope in the semiconductor's middle is followed in a straight line to the face", "every interface is clean and at 0 K; the search lets the outer 3 to 4 Å of each crystal mix, which for a reactive metal can take up most or all of the contact, as that may be only 11 Å thick", "the search is short and can miss the lowest arrangement, and the barriers have no image lowering or band bending", "the k-mesh is shifted to leave out the zone's centre, so states at a band's very edge aren't sampled; a negative barrier means that the Fermi level lies in the band, and its size is rough", "VASP supplied the band edges' small steps from the k-mesh to the true extrema, and the spin–orbit shift", "the search could add or remove outer atoms, so the element that meets the contact needn't be the one that usually ends this face"], "caution": "Some of these results are doubtful; see the notes after them.", "electron_barrier_eV": -0.06, "hole_barrier_eV": 2.23, "hse06_band_gap_eV": 2.16, "interface_energy_J_per_m2": 1.38, "interface_energy_with_no_reservoir_J_per_m2": 1.97, "values_are": "means over the cells", "cells_without_a_result": 0, "barrier_standard_error_eV": 0.08, "barrier_standard_error_is": "from the 0.14 eV by which such a contact's cells usually scatter", "chemical_potentials_against_the_elements_eV": {"Cd": -0.81, "S": -0.81, "Ni": -0.4, "Si": -0.79}, "cells": [{"contact_face": "(001)", "contact_strains_percent": [-1.4, -2.3], "area_angstrom2": 105.4, "formula": "Cd49Ni123S56Si60", "electron_barrier_eV": -0.04, "hole_barrier_eV": 2.2, "interface_energy_J_per_m2": 1.49, "rough_electron_barrier_at_the_opposite_face_eV": 0.38, "k_mesh": [4, 2, 1], "largest_force_eV_per_angstrom": 0.082, "relaxation_settled": true, "thickest_mixed_layer_angstrom": 0.0, "contact_atoms": 183, "contact_atoms_over_3.6_angstrom_from_the_semiconductors": 147, "structure_from_the_learned_potential": {"lattice_angstrom": [[0.0, 7.223, 0.0], [-14.596, -3.612, 0.0], [-5.909, -2.527, 44.094]], "species": ["Si", "Si", "Si", "Si", "Si", "Si", "Ni", "Ni", "Ni", "Ni", "Ni", "Ni", "Ni", "Ni", "Ni", "Ni", "Ni", "Ni", "Si", "Si", "Si", "Si", "Si", "Si", "Ni", "Ni", "Ni", "Ni", "Ni", "Ni", "Ni", "Ni", "Ni", "Ni", "S", "S", "S", "S", "S", "S", "S", "Cd", "Cd", "Cd", "Cd", "Cd", "Cd", "Cd", "S", "S", "S", "S", "S", "S", "S", "Cd", "Cd", "Cd", "Cd", "Cd", "Cd", "Cd", "S", "S", "S", "S", "S", "S", "S", "Cd", "Cd", "Cd", "Cd", "Cd", "Cd", "Cd", "S", "S", "S", "S", "S", "S", "S", "Cd", "Cd", "Cd", "Cd", "Cd", "Cd", "Cd", "S", "S", "S", "S", "S", "S", "S", "Cd", "Cd", "Cd", "Cd", "Cd", "Cd", "Cd", "S", "S", "S", "S", "S", "S", "S", "Cd", "Cd", "Cd", "Cd", "Cd", "Cd", "Cd", "S", "S", "S", "S", "S", "S", "S", "Cd", "Cd", "Cd", "Cd", "Cd", "Cd", "Cd", "S", "S", "S", "S", "S", "S", "S", "Ni", "Ni", "Ni", "Ni", "Ni", "Ni", "Si", "Si", "Si", "Si", "Si", "Si", "Ni", "Ni", "Ni", "Ni", "Ni", "Ni", "Ni", "Ni", "Ni", "Ni", "Ni", "Si", "Si", "Si", "Si", "Si", "Si", "Ni", "Ni", "Ni", "Ni", "Ni", "Ni", "Ni", "Ni", "Ni", "Ni", "Ni", "Ni", "Si", "Si", "Si", "Si", "Si", "Si", "Ni", "Ni", "Ni", "Ni", "Ni", "Ni", "Ni", "Ni", "Ni", "Ni", "Ni", "Ni", "Si", "Si", "Si", "Si", "Si", "Si", "Ni", "Ni", "Ni", "Ni", "Ni", "Ni", "Ni", "Ni", "Ni", "Ni", "Ni", "Ni", "Si", "Si", "Si", "Si", "Si", "Si", "Ni", "Ni", "Ni", "Ni", "Ni", "Ni", "Ni", "Ni", "Ni", "Ni", "Ni", "Ni", "Si", "Si", "Si", "Si", "Si", "Si", "Ni", "Ni", "Ni", "Ni", "Ni", "Ni", "Ni", "Ni", "Ni", "Ni", "Ni", "Ni", "Si", "Si", "Si", "Si", "Si", "Si", "Ni", "Ni", "Ni", "Ni", "Ni", "Ni", "Ni", "Ni", "Ni", "Ni", "Ni", "Ni", "Si", "Si", "Si", "Si", "Si", "Si", "Ni", "Ni", "Ni", "Ni", "Ni", "Ni", "Ni", "Ni", "Ni", "Ni", "Ni", "Ni"], "cartesian_positions_angstrom": [[-3.703, 6.119, -16.708], [-3.687, 2.506, -16.734], [-8.571, 2.512, -16.71], [-13.472, -1.101, -16.684], [-13.464, 2.508, -16.673], [-8.63, -1.1, -16.669], [-1.418, 6.117, -16.5], [-11.151, 2.512, -16.454], [-6.326, -1.102, -16.447], [-6.258, 2.507, -16.398], [-1.4, 2.505, -16.364], [-11.174, -1.099, -16.336], [-3.011, 4.3, -15.53], [-3.006, 0.71, -15.525], [-7.955, 0.688, -15.508], [-12.788, -2.899, -15.503], [-7.958, 4.333, -15.504], [-12.783, 0.694, -15.499], [-10.462, 4.287, -15.145], [-0.701, 0.632, -15.161], [-10.474, 0.743, -15.136], [-0.704, 4.37, -15.158], [-5.658, 4.327, -15.088], [-5.66, 0.686, -15.08], [-4.382, 6.118, -14.526], [-4.466, 2.505, -14.51], [-14.296, -1.111, -14.465], [-9.272, 2.505, -14.4], [-9.4, -1.091, -14.4], [-14.074, 2.498, -14.345], [-1.946, 6.108, -14.178], [-11.676, 2.529, -14.129], [-6.814, -1.106, -14.093], [-6.887, 2.505, -14.064], [-8.285, 2.404, -12.34], [-10.292, -1.153, -12.328], [-12.8, 2.378, -12.308], [-4.104, 2.49, -12.323], [-14.542, -1.15, -12.281], [-2.2, 6.086, -12.064], [-6.273, -1.142, -12.01], [-10.531, 3.637, -11.68], [-12.411, -0.038, -11.497], [-2.022, 3.641, -11.419], [-6.174, 3.642, -11.376], [-4.23, 0.182, -11.328], [-0.156, 0.159, -11.315], [-8.369, 0.067, -11.282], [-10.448, 3.592, -9.069], [-12.486, -0.006, -8.937], [-2.075, 3.61, -8.874], [-6.275, 3.602, -8.855], [-14.574, 3.621, -8.812], [-4.173, 0.026, -8.806], [-8.377, 0.018, -8.775], [-10.458, -1.274, -8.056], [-12.462, 2.391, -8.059], [-6.268, -1.198, -8.046], [-2.08, 6.02, -8.043], [-8.404, 2.453, -8.044], [-14.568, -1.172, -8.04], [-4.168, 2.44, -8.026], [-14.596, -1.204, -5.5], [-10.426, -1.204, -5.5], [-12.511, 2.408, -5.5], [-6.256, -1.204, -5.5], [-8.341, 2.408, -5.5], [-2.085, 6.019, -5.5], [-4.17, 2.408, -5.5], [-12.511, 0.0, -4.666], [-8.341, 0.0, -4.666], [-10.426, 3.612, -4.666], [-4.17, 0.0, -4.666], [-6.256, 3.612, -4.666], [0.0, 0.0, -4.666], [-2.085, 3.612, -4.666], [-12.511, 0.0, -2.112], [-8.341, 0.0, -2.112], [-10.426, 3.612, -2.112], [-4.17, 0.0, -2.112], [-6.256, 3.612, -2.112], [0.0, 0.0, -2.112], [-2.085, 3.612, -2.112], [-14.596, -1.204, -1.277], [-10.426, -1.204, -1.277], [-12.511, 2.408, -1.277], [-6.256, -1.204, -1.277], [-8.341, 2.408, -1.277], [-2.085, 6.019, -1.277], [-4.17, 2.408, -1.277], [-14.596, -1.204, 1.277], [-10.426, -1.204, 1.277], [-12.511, 2.408, 1.277], [-6.256, -1.204, 1.277], [-8.341, 2.408, 1.277], [-2.085, 6.019, 1.277], [-4.17, 2.408, 1.277], [-12.511, 0.0, 2.112], [-8.341, 0.0, 2.112], [-10.426, 3.612, 2.112], [-4.17, 0.0, 2.112], [-6.256, 3.612, 2.112], [0.0, 0.0, 2.112], [-2.085, 3.612, 2.112], [-12.511, 0.0, 4.666], [-8.341, 0.0, 4.666], [-10.426, 3.612, 4.666], [-4.17, 0.0, 4.666], [-6.256, 3.612, 4.666], [0.0, 0.0, 4.666], [-2.085, 3.612, 4.666], [-14.596, -1.204, 5.5], [-10.426, -1.204, 5.5], [-12.511, 2.408, 5.5], [-6.256, -1.204, 5.5], [-8.341, 2.408, 5.5], [-2.085, 6.019, 5.5], [-4.17, 2.408, 5.5], [-6.314, -1.204, 8.002], [-2.068, 6.019, 8.023], [-4.181, 2.489, 8.068], [-14.499, -1.194, 8.098], [-10.406, -1.145, 8.102], [-12.556, 2.367, 8.105], [-8.357, 2.482, 8.115], [-4.187, 0.04, 8.495], [-10.492, 3.66, 8.799], [-2.03, 3.601, 8.764], [-0.007, 0.016, 8.863], [-8.323, 0.087, 8.888], [-6.262, 3.687, 8.947], [-12.471, 0.002, 9.088], [-4.525, -0.583, 10.982], [-1.771, 3.683, 11.319], [-0.987, 0.068, 11.34], [-7.807, -0.444, 11.358], [-11.15, 3.592, 11.376], [-6.214, 3.225, 11.498], [-11.968, -0.022, 11.631], [-3.368, 5.106, 11.942], [-6.016, 5.415, 12.218], [-0.736, 2.029, 12.478], [-10.68, 1.662, 12.454], [-0.723, 5.228, 12.498], [-10.71, -1.718, 12.485], [-9.297, -0.04, 12.901], [-13.725, 0.0, 13.064], [-4.668, 0.036, 13.059], [-4.702, 3.556, 13.071], [-9.588, 3.588, 13.137], [-14.358, -3.608, 13.188], [-2.328, -0.023, 13.358], [-7.312, 3.602, 13.39], [-12.11, 3.585, 13.443], [-7.012, 0.07, 13.427], [-2.426, 3.555, 13.464], [-8.904, 1.736, 14.244], [-4.022, 1.773, 14.277], [-4.063, 5.436, 14.297], [-8.962, -1.794, 14.311], [-13.719, -1.833, 14.355], [-13.719, 1.818, 14.359], [-6.634, 5.396, 14.624], [-1.709, 1.77, 14.64], [-1.752, 5.398, 14.641], [-11.453, 1.725, 14.625], [-11.453, -1.776, 14.645], [-6.642, 1.837, 14.726], [-5.405, 3.596, 15.345], [-0.527, 3.602, 15.391], [-5.424, -0.004, 15.407], [-10.304, 3.564, 15.431], [-0.56, -0.027, 15.449], [-10.24, -0.008, 15.461], [-12.671, -0.018, 15.739], [-2.982, 3.58, 15.883], [-7.868, 3.61, 15.851], [-12.716, 3.599, 15.896], [-2.98, 0.002, 15.851], [-7.841, -0.03, 15.87], [-9.038, 1.784, 16.639], [-13.894, 1.769, 16.674], [-4.171, 5.409, 16.631], [-9.045, -1.815, 16.67], [-13.897, -1.803, 16.672], [-4.202, 1.786, 16.642], [-11.375, 1.766, 16.982], [-1.633, 5.398, 16.978], [-6.486, 5.396, 16.969], [-11.37, -1.804, 16.983], [-1.618, 1.791, 16.985], [-6.516, 1.797, 17.016], [-9.748, -0.011, 17.915], [-0.028, 3.596, 17.899], [-4.876, 3.602, 17.859], [-9.747, 3.591, 17.873], [-0.011, -0.018, 17.893], [-4.884, -0.02, 17.876], [-12.069, -0.017, 18.207], [-2.334, 3.595, 18.212], [-7.192, 3.608, 18.21], [-12.05, 3.593, 18.206], [-2.322, -0.015, 18.198], [-7.192, -0.026, 18.208], [-8.376, 1.792, 18.968], [-13.245, 1.784, 18.976], [-3.516, 5.407, 18.964], [-8.384, -1.823, 18.978], [-13.246, -1.818, 18.975], [-3.518, 1.787, 18.959], [-10.812, 1.794, 19.474], [-1.084, 5.402, 19.47], [-5.947, 5.401, 19.461], [-10.814, -1.825, 19.472], [-1.084, 1.791, 19.474], [-5.94, 1.792, 19.472], [-9.621, -0.016, 20.234], [-14.485, -0.016, 20.231], [-4.747, 3.598, 20.21], [-9.615, 3.595, 20.217], [-14.489, -3.628, 20.228], [-4.751, -0.017, 20.216], [-12.179, -0.017, 20.558], [-2.448, 3.596, 20.555], [-7.312, 3.596, 20.549], [-12.184, 3.595, 20.552], [-2.45, -0.016, 20.55], [-7.314, -0.017, 20.549], [-8.926, 1.791, 21.454], [-13.796, 1.79, 21.462], [-4.063, 5.4, 21.455], [-8.928, -1.824, 21.457], [-13.796, -1.823, 21.462], [-4.065, 1.79, 21.453], [-11.49, 1.79, 21.786], [-1.756, 5.404, 21.787], [-6.616, 5.402, 21.774], [-11.49, -1.823, 21.786], [-1.758, 1.787, 21.788], [-6.617, 1.789, 21.776], [-10.297, -0.017, 22.538], [-0.566, 3.594, 22.544], [-5.427, 3.595, 22.541], [-10.296, 3.594, 22.538], [-0.562, -0.017, 22.549], [-5.425, -0.017, 22.539], [-12.73, -0.016, 23.046], [-2.998, 3.595, 23.038], [-7.864, 3.594, 23.026], [-12.729, 3.595, 23.044], [-2.997, -0.016, 23.045], [-7.864, -0.017, 23.036], [-9.058, 1.789, 23.788], [-13.921, 1.79, 23.803], [-4.183, 5.401, 23.802], [-9.057, -1.824, 23.79], [-13.92, -1.823, 23.803], [-4.183, 1.789, 23.801], [-11.36, 1.787, 24.122], [-1.63, 5.407, 24.123], [-6.488, 5.407, 24.104], [-11.36, -1.822, 24.122], [-1.629, 1.783, 24.124], [-6.487, 1.78, 24.105], [-9.755, -0.018, 25.021], [-0.025, 3.595, 25.031], [-4.865, 3.595, 25.041], [-9.741, 3.594, 25.032], [-0.011, -0.016, 25.048], [-4.876, -0.016, 25.038], [-12.041, -0.017, 25.371], [-2.329, 3.595, 25.341], [-7.184, 3.594, 25.306], [-12.047, 3.594, 25.351], [-2.307, -0.016, 25.386], [-7.165, -0.018, 25.368], [-8.38, 1.772, 26.08], [-13.249, 1.776, 26.104], [-3.514, 5.414, 26.113], [-8.38, -1.808, 26.082], [-13.249, -1.81, 26.103], [-3.515, 1.776, 26.114], [-10.814, 1.802, 26.613], [-1.088, 5.407, 26.602], [-5.946, 5.393, 26.577], [-10.813, -1.841, 26.614], [-1.088, 1.788, 26.605], [-5.947, 1.793, 26.578]]}, "structure_relaxed_in_r2scan": {"lattice_angstrom": [[0.0, 7.223, 0.0], [-14.596, -3.612, 0.0], [-5.89, -2.524, 44.104]], "species": ["Si", "Si", "Si", "Si", "Si", "Si", "Ni", "Ni", "Ni", "Ni", "Ni", "Ni", "Ni", "Ni", "Ni", "Ni", "Ni", "Ni", "Si", "Si", "Si", "Si", "Si", "Si", "Ni", "Ni", "Ni", "Ni", "Ni", "Ni", "Ni", "Ni", "Ni", "Ni", "S", "S", "S", "S", "S", "S", "S", "Cd", "Cd", "Cd", "Cd", "Cd", "Cd", "Cd", "S", "S", "S", "S", "S", "S", "S", "Cd", "Cd", "Cd", "Cd", "Cd", "Cd", "Cd", "S", "S", "S", "S", "S", "S", "S", "Cd", "Cd", "Cd", "Cd", "Cd", "Cd", "Cd", "S", "S", "S", "S", "S", "S", "S", "Cd", "Cd", "Cd", "Cd", "Cd", "Cd", "Cd", "S", "S", "S", "S", "S", "S", "S", "Cd", "Cd", "Cd", "Cd", "Cd", "Cd", "Cd", "S", "S", "S", "S", "S", "S", "S", "Cd", "Cd", "Cd", "Cd", "Cd", "Cd", "Cd", "S", "S", "S", "S", "S", "S", "S", "Cd", "Cd", "Cd", "Cd", "Cd", "Cd", "Cd", "S", "S", "S", "S", "S", "S", "S", "Ni", "Ni", "Ni", "Ni", "Ni", "Ni", "Si", "Si", "Si", "Si", "Si", "Si", "Ni", "Ni", "Ni", "Ni", "Ni", "Ni", "Ni", "Ni", "Ni", "Ni", "Ni", "Si", "Si", "Si", "Si", "Si", "Si", "Ni", "Ni", "Ni", "Ni", "Ni", "Ni", "Ni", "Ni", "Ni", "Ni", "Ni", "Ni", "Si", "Si", "Si", "Si", "Si", "Si", "Ni", "Ni", "Ni", "Ni", "Ni", "Ni", "Ni", "Ni", "Ni", "Ni", "Ni", "Ni", "Si", "Si", "Si", "Si", "Si", "Si", "Ni", "Ni", "Ni", "Ni", "Ni", "Ni", "Ni", "Ni", "Ni", "Ni", "Ni", "Ni", "Si", "Si", "Si", "Si", "Si", "Si", "Ni", "Ni", "Ni", "Ni", "Ni", "Ni", "Ni", "Ni", "Ni", "Ni", "Ni", "Ni", "Si", "Si", "Si", "Si", "Si", "Si", "Ni", "Ni", "Ni", "Ni", "Ni", "Ni", "Ni", "Ni", "Ni", "Ni", "Ni", "Ni", "Si", "Si", "Si", "Si", "Si", "Si", "Ni", "Ni", "Ni", "Ni", "Ni", "Ni", "Ni", "Ni", "Ni", "Ni", "Ni", "Ni", "Si", "Si", "Si", "Si", "Si", "Si", "Ni", "Ni", "Ni", "Ni", "Ni", "Ni", "Ni", "Ni", "Ni", "Ni", "Ni", "Ni"], "cartesian_positions_angstrom": [[-3.711, 6.115, -16.744], [-3.662, 2.502, -16.755], [-8.536, 2.506, -16.747], [-13.427, -1.107, -16.71], [-13.447, 2.503, -16.712], [-8.593, -1.105, -16.728], [-1.437, 6.111, -16.481], [-11.146, 2.503, -16.431], [-6.324, -1.106, -16.458], [-6.265, 2.501, -16.4], [-1.416, 2.499, -16.343], [-11.173, -1.101, -16.333], [-3.033, 4.311, -15.542], [-3.033, 0.689, -15.539], [-7.953, 0.668, -15.508], [-12.802, -2.917, -15.51], [-7.959, 4.344, -15.507], [-12.796, 0.7, -15.504], [-10.497, 4.3, -15.125], [-0.742, 0.627, -15.119], [-10.511, 0.72, -15.097], [-0.744, 4.365, -15.118], [-5.66, 4.33, -15.096], [-5.658, 0.673, -15.082], [-4.374, 6.108, -14.543], [-4.469, 2.501, -14.514], [-14.289, -1.117, -14.488], [-9.271, 2.503, -14.467], [-9.391, -1.098, -14.412], [-14.063, 2.491, -14.361], [-1.955, 6.108, -14.139], [-11.659, 2.539, -14.081], [-6.794, -1.108, -14.066], [-6.887, 2.511, -14.053], [-8.299, 2.41, -12.376], [-10.288, -1.145, -12.339], [-12.841, 2.379, -12.311], [-4.108, 2.495, -12.323], [-14.541, -1.14, -12.29], [-2.16, 6.098, -12.006], [-6.24, -1.136, -11.996], [-10.54, 3.62, -11.72], [-12.416, -0.026, -11.518], [-2.02, 3.646, -11.443], [-6.188, 3.63, -11.408], [-4.199, 0.186, -11.338], [-0.128, 0.185, -11.295], [-8.356, 0.078, -11.309], [-10.444, 3.595, -9.073], [-12.481, -0.004, -8.933], [-2.076, 3.608, -8.87], [-6.278, 3.605, -8.859], [-14.568, 3.627, -8.78], [-4.174, 0.03, -8.792], [-8.374, 0.016, -8.78], [-10.454, -1.274, -8.071], [-12.454, 2.392, -8.071], [-6.265, -1.199, -8.058], [-2.081, 6.018, -8.059], [-8.402, 2.451, -8.057], [-14.568, -1.162, -8.048], [-4.171, 2.444, -8.036], [-14.596, -1.204, -5.5], [-10.426, -1.204, -5.5], [-12.511, 2.408, -5.5], [-6.256, -1.204, -5.5], [-8.341, 2.408, -5.5], [-2.085, 6.019, -5.5], [-4.17, 2.408, -5.5], [-12.511, 0.0, -4.666], [-8.341, 0.0, -4.666], [-10.426, 3.612, -4.666], [-4.17, 0.0, -4.666], [-6.256, 3.612, -4.666], [0.0, 0.0, -4.666], [-2.085, 3.612, -4.666], [-12.511, 0.0, -2.112], [-8.341, 0.0, -2.112], [-10.426, 3.612, -2.112], [-4.17, 0.0, -2.112], [-6.256, 3.612, -2.112], [0.0, 0.0, -2.112], [-2.085, 3.612, -2.112], [-14.596, -1.204, -1.277], [-10.426, -1.204, -1.277], [-12.511, 2.408, -1.277], [-6.256, -1.204, -1.277], [-8.341, 2.408, -1.277], [-2.085, 6.019, -1.277], [-4.17, 2.408, -1.277], [-14.596, -1.204, 1.277], [-10.426, -1.204, 1.277], [-12.511, 2.408, 1.277], [-6.256, -1.204, 1.277], [-8.341, 2.408, 1.277], [-2.085, 6.019, 1.277], [-4.17, 2.408, 1.277], [-12.511, 0.0, 2.112], [-8.341, 0.0, 2.112], [-10.426, 3.612, 2.112], [-4.17, 0.0, 2.112], [-6.256, 3.612, 2.112], [0.0, 0.0, 2.112], [-2.085, 3.612, 2.112], [-12.511, 0.0, 4.666], [-8.341, 0.0, 4.666], [-10.426, 3.612, 4.666], [-4.17, 0.0, 4.666], [-6.256, 3.612, 4.666], [0.0, 0.0, 4.666], [-2.085, 3.612, 4.666], [-14.596, -1.204, 5.5], [-10.426, -1.204, 5.5], [-12.511, 2.408, 5.5], [-6.256, -1.204, 5.5], [-8.341, 2.408, 5.5], [-2.085, 6.019, 5.5], [-4.17, 2.408, 5.5], [-6.307, -1.202, 7.986], [-2.053, 6.028, 8.003], [-4.177, 2.493, 8.042], [-14.5, -1.187, 8.075], [-10.401, -1.123, 8.087], [-12.542, 2.388, 8.081], [-8.344, 2.493, 8.094], [-4.174, 0.047, 8.52], [-10.469, 3.679, 8.831], [-2.031, 3.614, 8.79], [0.016, 0.025, 8.91], [-8.306, 0.105, 8.916], [-6.246, 3.694, 8.971], [-12.475, 0.021, 9.095], [-4.518, -0.581, 10.969], [-1.77, 3.679, 11.324], [-1.004, 0.058, 11.322], [-7.78, -0.458, 11.35], [-11.151, 3.591, 11.357], [-6.223, 3.206, 11.498], [-11.988, -0.027, 11.64], [-3.352, 5.127, 11.948], [-5.971, 5.408, 12.255], [-0.778, 1.979, 12.496], [-10.697, 1.676, 12.457], [-0.735, 5.26, 12.5], [-10.719, -1.735, 12.485], [-9.306, -0.039, 12.865], [-13.783, -0.003, 13.049], [-4.649, 0.03, 13.052], [-4.682, 3.557, 13.041], [-9.561, 3.585, 13.106], [-14.322, -3.609, 13.152], [-2.344, -0.029, 13.409], [-7.294, 3.599, 13.414], [-12.098, 3.584, 13.469], [-7.024, 0.052, 13.438], [-2.422, 3.553, 13.488], [-8.91, 1.733, 14.23], [-4.028, 1.774, 14.261], [-4.068, 5.433, 14.295], [-8.947, -1.799, 14.283], [-13.722, -1.835, 14.355], [-13.723, 1.817, 14.36], [-6.657, 5.396, 14.649], [-1.742, 1.768, 14.658], [-1.773, 5.393, 14.647], [-11.465, 1.722, 14.623], [-11.465, -1.779, 14.639], [-6.676, 1.832, 14.741], [-5.416, 3.594, 15.326], [-0.541, 3.597, 15.386], [-5.432, 0.006, 15.388], [-10.313, 3.567, 15.406], [-0.564, -0.028, 15.429], [-10.246, -0.016, 15.418], [-12.669, -0.021, 15.774], [-2.983, 3.587, 15.944], [-7.87, 3.612, 15.911], [-12.721, 3.593, 15.94], [-2.974, -0.008, 15.923], [-7.843, -0.032, 15.925], [-9.084, 1.781, 16.595], [-13.929, 1.76, 16.648], [-4.223, 5.408, 16.6], [-9.103, -1.816, 16.619], [-13.934, -1.804, 16.647], [-4.239, 1.784, 16.604], [-11.383, 1.763, 16.995], [-1.626, 5.394, 16.996], [-6.489, 5.4, 16.995], [-11.389, -1.806, 16.998], [-1.617, 1.788, 17.003], [-6.512, 1.794, 17.036], [-9.713, -0.014, 17.887], [0.006, 3.592, 17.888], [-4.832, 3.597, 17.843], [-9.715, 3.589, 17.849], [0.024, -0.024, 17.874], [-4.843, -0.018, 17.861], [-11.991, -0.019, 18.251], [-2.261, 3.592, 18.249], [-7.106, 3.604, 18.248], [-11.975, 3.59, 18.242], [-2.241, -0.019, 18.246], [-7.111, -0.025, 18.254], [-8.336, 1.795, 18.926], [-13.203, 1.786, 18.936], [-3.469, 5.404, 18.93], [-8.34, -1.828, 18.93], [-13.206, -1.826, 18.935], [-3.471, 1.782, 18.931], [-10.773, 1.788, 19.517], [-1.046, 5.396, 19.53], [-5.907, 5.401, 19.513], [-10.774, -1.825, 19.512], [-1.048, 1.789, 19.533], [-5.904, 1.788, 19.524], [-9.542, -0.017, 20.187], [-14.406, -0.02, 20.192], [-4.672, 3.596, 20.166], [-9.538, 3.594, 20.168], [-14.414, -3.63, 20.184], [-4.674, -0.019, 20.177], [-12.146, -0.02, 20.577], [-2.422, 3.593, 20.579], [-7.277, 3.595, 20.574], [-12.15, 3.594, 20.569], [-2.419, -0.019, 20.582], [-7.282, -0.018, 20.575], [-8.957, 1.791, 21.436], [-13.824, 1.789, 21.441], [-4.098, 5.397, 21.442], [-8.959, -1.828, 21.437], [-13.824, -1.827, 21.444], [-4.099, 1.79, 21.441], [-11.566, 1.787, 21.826], [-1.842, 5.399, 21.839], [-6.697, 5.401, 21.826], [-11.563, -1.825, 21.824], [-1.842, 1.786, 21.84], [-6.698, 1.787, 21.828], [-10.334, -0.018, 22.49], [-0.605, 3.594, 22.495], [-5.466, 3.594, 22.504], [-10.334, 3.592, 22.491], [-0.603, -0.019, 22.496], [-5.465, -0.018, 22.498], [-12.771, -0.019, 23.09], [-3.033, 3.592, 23.097], [-7.902, 3.592, 23.082], [-12.771, 3.593, 23.084], [-3.04, -0.017, 23.103], [-7.909, -0.018, 23.086], [-9.135, 1.789, 23.756], [-14.001, 1.788, 23.762], [-4.263, 5.399, 23.77], [-9.133, -1.826, 23.756], [-14.001, -1.824, 23.762], [-4.264, 1.788, 23.77], [-11.395, 1.787, 24.136], [-1.663, 5.409, 24.148], [-6.522, 5.41, 24.133], [-11.393, -1.824, 24.134], [-1.662, 1.779, 24.15], [-6.522, 1.775, 24.133], [-9.734, -0.019, 25.01], [-0.012, 3.594, 25.014], [-4.856, 3.593, 25.03], [-9.734, 3.593, 25.013], [-0.002, -0.017, 25.022], [-4.859, -0.018, 25.034], [-11.996, -0.019, 25.398], [-2.278, 3.594, 25.387], [-7.129, 3.593, 25.355], [-12.004, 3.593, 25.378], [-2.265, -0.017, 25.437], [-7.122, -0.019, 25.424], [-8.368, 1.781, 26.049], [-13.241, 1.778, 26.067], [-3.504, 5.405, 26.085], [-8.368, -1.819, 26.051], [-13.241, -1.815, 26.065], [-3.505, 1.784, 26.085], [-10.8, 1.781, 26.626], [-1.071, 5.403, 26.639], [-5.933, 5.405, 26.622], [-10.799, -1.823, 26.626], [-1.07, 1.786, 26.643], [-5.934, 1.776, 26.624]]}}, {"contact_face": "(101)", "contact_strains_percent": [-2.3, -2.7], "area_angstrom2": 60.2, "formula": "Cd27Ni46S32Si22", "electron_barrier_eV": -0.15, "hole_barrier_eV": 2.31, "interface_energy_J_per_m2": 1.34, "rough_electron_barrier_at_the_opposite_face_eV": 0.87, "k_mesh": [4, 4, 1], "largest_force_eV_per_angstrom": 0.075, "relaxation_settled": true, "thickest_mixed_layer_angstrom": 0.0, "contact_atoms": 68, "contact_atoms_over_3.6_angstrom_from_the_semiconductors": 42, "structure_from_the_learned_potential": {"lattice_angstrom": [[0.0, 7.223, 0.0], [-8.341, 0.0, 0.0], [-2.306, 0.434, 36.921]], "species": ["Ni", "Ni", "Ni", "Ni", "Ni", "Ni", "Si", "Si", "Ni", "Ni", "Ni", "Ni", "Si", "Si", "Ni", "Ni", "Ni", "Ni", "Ni", "Ni", "Si", "Si", "S", "S", "S", "S", "Cd", "Cd", "Cd", "S", "S", "S", "S", "Cd", "Cd", "Cd", "Cd", "S", "S", "S", "S", "Cd", "Cd", "Cd", "Cd", "S", "S", "S", "S", "Cd", "Cd", "Cd", "Cd", "S", "S", "S", "S", "Cd", "Cd", "Cd", "Cd", "S", "S", "S", "S", "Cd", "Cd", "Cd", "Cd", "S", "S", "S", "S", "Cd", "Cd", "Cd", "Cd", "S", "S", "S", "S", "Ni", "Ni", "Ni", "Ni", "Si", "Si", "Ni", "Ni", "Ni", "Ni", "Si", "Si", "Ni", "Ni", "Ni", "Ni", "Ni", "Ni", "Si", "Si", "Si", "Si", "Ni", "Ni", "Ni", "Ni", "Ni", "Ni", "Si", "Si", "Ni", "Ni", "Ni", "Ni", "Si", "Si", "Ni", "Ni", "Ni", "Ni", "Ni", "Ni", "Si", "Si", "Si", "Si"], "cartesian_positions_angstrom": [[-6.116, 5.377, -16.7], [-6.09, 1.736, -16.699], [-1.795, 7.154, -16.215], [-3.56, 1.723, -16.177], [-3.557, 5.348, -16.125], [-1.818, 3.542, -16.142], [-4.84, 3.551, -15.834], [-4.843, 7.17, -15.802], [-0.127, 1.745, -15.839], [-0.212, 5.349, -15.758], [-6.914, 3.582, -15.037], [-6.935, 7.171, -15.003], [-1.941, 1.754, -14.561], [-2.154, 5.308, -14.332], [-5.204, 5.422, -14.277], [-5.279, 1.798, -14.28], [-3.319, 7.268, -14.078], [-3.365, 3.431, -14.039], [-0.757, 7.06, -13.84], [-0.719, 3.591, -13.806], [-7.476, 1.753, -13.763], [-7.457, 5.362, -13.718], [-4.306, 2.231, -12.354], [-2.262, 6.581, -12.187], [-6.004, 5.768, -12.12], [-8.218, 2.574, -11.852], [-2.339, 3.941, -11.564], [-8.191, 7.178, -11.266], [-5.957, 3.503, -10.962], [-2.141, 3.654, -9.054], [-4.149, 7.225, -9.088], [-8.322, 7.192, -8.813], [-6.233, 3.614, -8.548], [-0.098, 2.428, -8.07], [-2.208, 6.047, -8.062], [-4.096, 2.254, -8.044], [-6.095, 6.137, -8.024], [-6.256, 6.019, -5.5], [-8.341, 2.408, -5.5], [-2.085, 6.019, -5.5], [-4.17, 2.408, -5.5], [-4.17, 7.223, -4.666], [-6.256, 3.612, -4.666], [0.0, 0.0, -4.666], [-2.085, 3.612, -4.666], [-4.17, 7.223, -2.112], [-6.256, 3.612, -2.112], [0.0, 0.0, -2.112], [-2.085, 3.612, -2.112], [-6.256, 6.019, -1.277], [-8.341, 2.408, -1.277], [-2.085, 6.019, -1.277], [-4.17, 2.408, -1.277], [-6.256, 6.019, 1.277], [-8.341, 2.408, 1.277], [-2.085, 6.019, 1.277], [-4.17, 2.408, 1.277], [-4.17, 7.223, 2.112], [-6.256, 3.612, 2.112], [0.0, 0.0, 2.112], [-2.085, 3.612, 2.112], [-4.17, 7.223, 4.666], [-6.256, 3.612, 4.666], [0.0, 0.0, 4.666], [-2.085, 3.612, 4.666], [-6.256, 6.019, 5.5], [-8.341, 2.408, 5.5], [-2.085, 6.019, 5.5], [-4.17, 2.408, 5.5], [-1.893, 6.049, 8.027], [-4.395, 2.438, 8.061], [-0.058, 2.384, 8.094], [-6.166, 5.992, 8.12], [-2.212, 3.592, 8.495], [-4.042, 0.003, 8.627], [-8.181, 0.034, 9.039], [-6.438, 3.663, 9.117], [-2.88, 0.386, 11.004], [-2.769, 3.985, 11.028], [-7.437, 0.362, 11.57], [-7.355, 3.964, 11.612], [-2.948, 5.787, 12.356], [-2.954, 2.184, 12.361], [-1.124, 0.362, 12.435], [-1.087, 3.979, 12.443], [-4.258, 3.981, 12.784], [-4.261, 0.369, 12.791], [-7.719, 5.79, 12.853], [-7.732, 2.158, 12.86], [-6.245, 3.973, 13.618], [-6.241, 0.363, 13.642], [-1.351, 5.784, 14.023], [-1.357, 2.172, 14.028], [-4.593, 5.783, 14.306], [-4.595, 2.168, 14.314], [-2.673, 3.978, 14.376], [-2.674, 0.368, 14.383], [-0.128, 0.368, 14.737], [-0.125, 3.975, 14.743], [-6.785, 5.78, 15.021], [-6.788, 2.172, 15.024], [-4.508, 0.364, 15.789], [-4.518, 3.979, 15.775], [-2.813, 2.177, 16.1], [-2.815, 5.78, 16.091], [-6.74, 0.365, 16.522], [-6.744, 3.976, 16.529], [-0.219, 2.17, 16.511], [-0.218, 5.786, 16.498], [-1.577, 0.367, 16.688], [-1.565, 3.978, 16.696], [-5.115, 2.173, 17.077], [-5.118, 5.781, 17.082], [-3.547, 0.364, 17.939], [-3.545, 3.98, 17.922], [-7.065, 2.172, 18.27], [-7.08, 5.783, 18.265], [-0.086, 0.37, 18.424], [-0.081, 3.98, 18.448], [-1.891, 2.175, 18.449], [-1.887, 5.784, 18.42], [-5.884, 0.352, 18.967], [-5.869, 3.983, 18.978], [-4.147, 2.181, 19.23], [-4.152, 5.774, 19.237], [-1.877, 0.34, 19.851], [-1.902, 4.008, 19.844]]}, "structure_relaxed_in_r2scan": {"lattice_angstrom": [[0.0, 7.223, 0.0], [-8.341, 0.0, 0.0], [-2.251, 0.447, 36.949]], "species": ["Ni", "Ni", "Ni", "Ni", "Ni", "Ni", "Si", "Si", "Ni", "Ni", "Ni", "Ni", "Si", "Si", "Ni", "Ni", "Ni", "Ni", "Ni", "Ni", "Si", "Si", "S", "S", "S", "S", "Cd", "Cd", "Cd", "S", "S", "S", "S", "Cd", "Cd", "Cd", "Cd", "S", "S", "S", "S", "Cd", "Cd", "Cd", "Cd", "S", "S", "S", "S", "Cd", "Cd", "Cd", "Cd", "S", "S", "S", "S", "Cd", "Cd", "Cd", "Cd", "S", "S", "S", "S", "Cd", "Cd", "Cd", "Cd", "S", "S", "S", "S", "Cd", "Cd", "Cd", "Cd", "S", "S", "S", "S", "Ni", "Ni", "Ni", "Ni", "Si", "Si", "Ni", "Ni", "Ni", "Ni", "Si", "Si", "Ni", "Ni", "Ni", "Ni", "Ni", "Ni", "Si", "Si", "Si", "Si", "Ni", "Ni", "Ni", "Ni", "Ni", "Ni", "Si", "Si", "Ni", "Ni", "Ni", "Ni", "Si", "Si", "Ni", "Ni", "Ni", "Ni", "Ni", "Ni", "Si", "Si", "Si", "Si"], "cartesian_positions_angstrom": [[-6.093, 5.363, -16.734], [-6.056, 1.725, -16.733], [-1.769, 7.148, -16.276], [-3.551, 1.712, -16.162], [-3.552, 5.334, -16.143], [-1.787, 3.519, -16.2], [-4.839, 3.541, -15.799], [-4.846, 7.153, -15.78], [-0.117, 1.736, -15.848], [-0.196, 5.342, -15.792], [-6.908, 3.566, -15.032], [-6.933, 7.183, -14.988], [-1.947, 1.734, -14.566], [-2.123, 5.29, -14.413], [-5.222, 5.399, -14.291], [-5.273, 1.769, -14.256], [-3.286, 7.211, -14.114], [-3.345, 3.432, -14.057], [-0.762, 7.05, -13.851], [-0.719, 3.579, -13.823], [-7.469, 1.761, -13.742], [-7.45, 5.353, -13.74], [-4.308, 2.282, -12.342], [-2.283, 6.632, -12.16], [-6.038, 5.785, -12.119], [-8.24, 2.59, -11.84], [-2.363, 4.002, -11.595], [-8.239, 7.186, -11.264], [-5.971, 3.529, -10.981], [-2.145, 3.663, -9.053], [-4.15, 7.233, -9.078], [-8.323, 7.197, -8.786], [-6.236, 3.618, -8.546], [-0.1, 2.44, -8.084], [-2.201, 6.05, -8.072], [-4.1, 2.273, -8.058], [-6.103, 6.133, -8.035], [-6.256, 6.019, -5.5], [-8.341, 2.408, -5.5], [-2.085, 6.019, -5.5], [-4.17, 2.408, -5.5], [-4.17, 7.223, -4.666], [-6.256, 3.612, -4.666], [0.0, 0.0, -4.666], [-2.085, 3.612, -4.666], [-4.17, 7.223, -2.112], [-6.256, 3.612, -2.112], [0.0, 0.0, -2.112], [-2.085, 3.612, -2.112], [-6.256, 6.019, -1.277], [-8.341, 2.408, -1.277], [-2.085, 6.019, -1.277], [-4.17, 2.408, -1.277], [-6.256, 6.019, 1.277], [-8.341, 2.408, 1.277], [-2.085, 6.019, 1.277], [-4.17, 2.408, 1.277], [-4.17, 7.223, 2.112], [-6.256, 3.612, 2.112], [0.0, 0.0, 2.112], [-2.085, 3.612, 2.112], [-4.17, 7.223, 4.666], [-6.256, 3.612, 4.666], [0.0, 0.0, 4.666], [-2.085, 3.612, 4.666], [-6.256, 6.019, 5.5], [-8.341, 2.408, 5.5], [-2.085, 6.019, 5.5], [-4.17, 2.408, 5.5], [-1.921, 6.048, 8.017], [-4.396, 2.442, 8.04], [-0.058, 2.399, 8.072], [-6.192, 6.008, 8.093], [-2.209, 3.583, 8.551], [-4.074, 0.003, 8.671], [-8.228, 0.041, 9.044], [-6.426, 3.677, 9.114], [-2.956, 0.385, 11.017], [-2.831, 3.985, 11.042], [-7.451, 0.35, 11.513], [-7.354, 3.95, 11.58], [-2.999, 5.784, 12.37], [-3.003, 2.187, 12.378], [-1.125, 0.356, 12.415], [-1.084, 3.973, 12.42], [-4.283, 3.981, 12.824], [-4.297, 0.369, 12.824], [-7.687, 5.793, 12.789], [-7.692, 2.135, 12.8], [-6.283, 3.97, 13.626], [-6.26, 0.359, 13.725], [-1.345, 5.781, 13.93], [-1.346, 2.167, 13.929], [-4.625, 5.773, 14.353], [-4.627, 2.176, 14.358], [-2.659, 3.974, 14.378], [-2.667, 0.365, 14.372], [-0.19, 0.363, 14.764], [-0.183, 3.974, 14.775], [-6.865, 5.766, 14.977], [-6.862, 2.179, 14.984], [-4.448, 0.361, 15.816], [-4.445, 3.978, 15.822], [-2.763, 2.167, 16.094], [-2.764, 5.779, 16.082], [-6.704, 0.36, 16.488], [-6.712, 3.977, 16.504], [-0.214, 2.167, 16.525], [-0.208, 5.78, 16.528], [-1.57, 0.363, 16.755], [-1.564, 3.975, 16.769], [-5.085, 2.172, 17.055], [-5.087, 5.782, 17.07], [-3.543, 0.364, 17.968], [-3.544, 3.979, 17.969], [-7.047, 2.171, 18.219], [-7.049, 5.78, 18.235], [-0.054, 0.368, 18.426], [-0.051, 3.979, 18.457], [-1.89, 2.171, 18.487], [-1.892, 5.786, 18.463], [-5.906, 0.364, 19.003], [-5.893, 3.971, 19.014], [-4.17, 2.176, 19.212], [-4.165, 5.777, 19.232], [-1.77, 0.347, 19.905], [-1.803, 4.004, 19.892]]}}, {"contact_face": "(001)", "contact_strains_percent": [5.7, -2.3], "area_angstrom2": 75.3, "formula": "Cd35Ni66S40Si31", "electron_barrier_eV": -0.01, "hole_barrier_eV": 2.17, "interface_energy_J_per_m2": 1.31, "rough_electron_barrier_at_the_opposite_face_eV": 0.42, "k_mesh": [4, 4, 1], "largest_force_eV_per_angstrom": 0.06, "relaxation_settled": true, "thickest_mixed_layer_angstrom": 0.0, "contact_atoms": 97, "contact_atoms_over_3.6_angstrom_from_the_semiconductors": 69, "structure_from_the_learned_potential": {"lattice_angstrom": [[0.0, 7.223, 0.0], [-10.426, -3.612, 0.0], [-3.702, -4.323, 39.85]], "species": ["Si", "Si", "Si", "Si", "Ni", "Ni", "Ni", "Ni", "Ni", "Ni", "Ni", "Ni", "Si", "Si", "Si", "Si", "Ni", "Ni", "Ni", "Ni", "Ni", "Ni", "Ni", "S", "S", "S", "S", "S", "Cd", "Cd", "Cd", "Cd", "Cd", "S", "S", "S", "S", "S", "Cd", "Cd", "Cd", "Cd", "Cd", "S", "S", "S", "S", "S", "Cd", "Cd", "Cd", "Cd", "Cd", "S", "S", "S", "S", "S", "Cd", "Cd", "Cd", "Cd", "Cd", "S", "S", "S", "S", "S", "Cd", "Cd", "Cd", "Cd", "Cd", "S", "S", "S", "S", "S", "Cd", "Cd", "Cd", "Cd", "Cd", "S", "S", "S", "S", "S", "Cd", "Cd", "Cd", "Cd", "Cd", "S", "S", "S", "S", "S", "Ni", "Ni", "Ni", "Si", "Si", "Si", "Ni", "Ni", "Ni", "Ni", "Ni", "Ni", "Ni", "Ni", "Si", "Si", "Si", "Si", "Ni", "Ni", "Ni", "Ni", "Ni", "Ni", "Ni", "Ni", "Si", "Si", "Si", "Si", "Ni", "Ni", "Ni", "Ni", "Ni", "Ni", "Ni", "Ni", "Si", "Si", "Si", "Si", "Ni", "Ni", "Ni", "Ni", "Ni", "Ni", "Ni", "Ni", "Si", "Si", "Si", "Si", "Ni", "Ni", "Ni", "Ni", "Ni", "Ni", "Ni", "Ni", "Si", "Si", "Si", "Si", "Ni", "Ni", "Ni", "Ni", "Ni", "Ni", "Ni", "Ni"], "cartesian_positions_angstrom": [[-9.416, 2.483, -16.727], [-9.531, -1.129, -16.684], [-4.504, 2.484, -16.689], [-4.582, -1.127, -16.649], [-2.322, 6.094, -16.399], [-2.242, 2.482, -16.375], [-7.173, 2.484, -16.389], [-7.259, -1.127, -16.288], [-8.903, -2.911, -15.47], [-8.92, 0.652, -15.464], [-3.958, 0.66, -15.475], [-3.965, 4.308, -15.473], [-1.665, 4.3, -15.04], [-1.678, 0.663, -15.032], [-6.603, 4.268, -15.06], [-6.624, 0.696, -15.049], [-0.218, 6.1, -14.902], [-0.327, 2.468, -14.704], [-5.362, 2.472, -14.442], [-5.436, -1.123, -14.418], [-7.938, 2.48, -14.143], [-2.839, 2.494, -14.054], [-2.691, 6.089, -14.038], [-10.388, -1.159, -12.478], [-4.262, 2.399, -12.386], [-6.181, -1.157, -12.297], [-8.405, 2.462, -12.069], [-2.132, 6.075, -11.954], [-8.321, -0.019, -11.522], [-2.035, 3.587, -11.472], [-6.291, 3.719, -11.414], [-0.04, 0.163, -11.396], [-4.238, 0.074, -11.294], [-8.354, -0.012, -8.949], [-2.081, 3.593, -8.926], [-6.246, 3.616, -8.879], [-10.42, 3.634, -8.851], [-4.194, 0.021, -8.783], [-2.079, 6.009, -8.067], [-8.337, 2.389, -8.066], [-6.3, -1.202, -8.041], [-10.421, -1.186, -8.036], [-4.16, 2.443, -8.031], [-10.426, -1.204, -5.5], [-6.256, -1.204, -5.5], [-8.341, 2.408, -5.5], [-2.085, 6.019, -5.5], [-4.17, 2.408, -5.5], [-8.341, 0.0, -4.666], [-4.17, 0.0, -4.666], [-6.256, 3.612, -4.666], [0.0, 0.0, -4.666], [-2.085, 3.612, -4.666], [-8.341, 0.0, -2.112], [-4.17, 0.0, -2.112], [-6.256, 3.612, -2.112], [0.0, 0.0, -2.112], [-2.085, 3.612, -2.112], [-10.426, -1.204, -1.277], [-6.256, -1.204, -1.277], [-8.341, 2.408, -1.277], [-2.085, 6.019, -1.277], [-4.17, 2.408, -1.277], [-10.426, -1.204, 1.277], [-6.256, -1.204, 1.277], [-8.341, 2.408, 1.277], [-2.085, 6.019, 1.277], [-4.17, 2.408, 1.277], [-8.341, 0.0, 2.112], [-4.17, 0.0, 2.112], [-6.256, 3.612, 2.112], [0.0, 0.0, 2.112], [-2.085, 3.612, 2.112], [-8.341, 0.0, 4.666], [-4.17, 0.0, 4.666], [-6.256, 3.612, 4.666], [0.0, 0.0, 4.666], [-2.085, 3.612, 4.666], [-10.426, -1.204, 5.5], [-6.256, -1.204, 5.5], [-8.341, 2.408, 5.5], [-2.085, 6.019, 5.5], [-4.17, 2.408, 5.5], [-2.122, 6.017, 8.03], [-6.371, -1.136, 8.048], [-4.132, 2.47, 8.065], [-10.273, -1.198, 8.086], [-8.382, 2.29, 8.122], [-6.322, 3.648, 8.594], [-4.225, 0.032, 8.678], [-1.972, 3.6, 8.718], [-0.009, 7.22, 8.764], [-8.317, -0.015, 9.34], [-4.508, -0.399, 11.178], [-6.187, 3.551, 11.203], [-1.217, 3.594, 11.271], [-0.667, -0.055, 11.279], [-8.024, -0.077, 11.992], [-6.334, -1.61, 12.074], [-1.405, 1.668, 12.48], [-1.375, 5.458, 12.551], [-2.881, -0.055, 12.651], [-7.632, 3.572, 12.777], [-2.786, 3.583, 12.864], [-10.062, -0.062, 12.95], [-5.031, 3.591, 13.12], [-9.847, 3.558, 13.061], [-5.118, 0.073, 13.239], [-8.123, 1.546, 13.708], [-8.209, -1.673, 13.766], [-3.402, 1.748, 13.98], [-3.401, 5.407, 14.034], [-5.656, -1.821, 14.356], [-5.631, 1.826, 14.451], [-0.035, 1.761, 14.33], [0.035, 5.362, 14.342], [-1.617, -0.055, 14.772], [-1.571, 3.567, 14.828], [-6.945, 3.58, 14.952], [-6.809, -0.024, 15.145], [-9.441, 3.584, 15.586], [-4.28, -0.017, 15.698], [-9.434, -0.045, 15.561], [-4.304, 3.576, 15.632], [-8.088, 1.764, 16.114], [-2.857, 5.39, 16.181], [-8.075, -1.83, 16.131], [-2.844, 1.777, 16.152], [-0.568, 5.379, 16.507], [-5.814, -1.851, 16.643], [-0.574, 1.773, 16.512], [-5.832, 1.793, 16.693], [-7.508, 3.58, 17.424], [-2.228, -0.029, 17.376], [-7.517, -0.032, 17.477], [-2.247, 3.58, 17.376], [-10.387, 3.576, 17.756], [-5.241, -0.037, 17.878], [-10.384, -0.032, 17.748], [-5.211, 3.589, 17.885], [-9.034, 1.776, 18.372], [-3.798, 5.396, 18.385], [-9.04, -1.843, 18.364], [-3.798, 1.763, 18.374], [-1.215, 5.382, 19.023], [-6.418, -1.845, 19.175], [-1.22, 1.777, 19.001], [-6.425, 1.78, 19.182], [-7.852, 3.582, 19.655], [-2.554, -0.034, 19.636], [-7.843, -0.034, 19.684], [-2.561, 3.582, 19.637], [-10.13, 3.572, 19.993], [-4.811, -0.031, 20.093], [-10.126, -0.028, 19.988], [-4.808, 3.577, 20.1], [-8.437, 1.777, 20.909], [-3.166, 5.386, 20.92], [-8.478, -1.842, 20.891], [-3.151, 1.772, 20.91], [-0.287, 5.384, 21.264], [-5.421, -1.837, 21.329], [-0.345, 1.774, 21.204], [-5.437, 1.772, 21.324], [-6.886, 3.601, 21.807], [-1.643, -0.059, 21.852], [-6.887, -0.056, 21.822], [-1.643, 3.605, 21.848], [-9.498, 3.575, 22.452], [-4.253, -0.007, 22.676], [-9.498, -0.029, 22.444], [-4.251, 3.549, 22.686]]}, "structure_relaxed_in_r2scan": {"lattice_angstrom": [[0.0, 7.223, 0.0], [-10.426, -3.612, 0.0], [-3.681, -4.323, 39.839]], "species": ["Si", "Si", "Si", "Si", "Ni", "Ni", "Ni", "Ni", "Ni", "Ni", "Ni", "Ni", "Si", "Si", "Si", "Si", "Ni", "Ni", "Ni", "Ni", "Ni", "Ni", "Ni", "S", "S", "S", "S", "S", "Cd", "Cd", "Cd", "Cd", "Cd", "S", "S", "S", "S", "S", "Cd", "Cd", "Cd", "Cd", "Cd", "S", "S", "S", "S", "S", "Cd", "Cd", "Cd", "Cd", "Cd", "S", "S", "S", "S", "S", "Cd", "Cd", "Cd", "Cd", "Cd", "S", "S", "S", "S", "S", "Cd", "Cd", "Cd", "Cd", "Cd", "S", "S", "S", "S", "S", "Cd", "Cd", "Cd", "Cd", "Cd", "S", "S", "S", "S", "S", "Cd", "Cd", "Cd", "Cd", "Cd", "S", "S", "S", "S", "S", "Ni", "Ni", "Ni", "Si", "Si", "Si", "Ni", "Ni", "Ni", "Ni", "Ni", "Ni", "Ni", "Ni", "Si", "Si", "Si", "Si", "Ni", "Ni", "Ni", "Ni", "Ni", "Ni", "Ni", "Ni", "Si", "Si", "Si", "Si", "Ni", "Ni", "Ni", "Ni", "Ni", "Ni", "Ni", "Ni", "Si", "Si", "Si", "Si", "Ni", "Ni", "Ni", "Ni", "Ni", "Ni", "Ni", "Ni", "Si", "Si", "Si", "Si", "Ni", "Ni", "Ni", "Ni", "Ni", "Ni", "Ni", "Ni", "Si", "Si", "Si", "Si", "Ni", "Ni", "Ni", "Ni", "Ni", "Ni", "Ni", "Ni"], "cartesian_positions_angstrom": [[-9.424, 2.484, -16.745], [-9.538, -1.13, -16.672], [-4.492, 2.483, -16.714], [-4.565, -1.129, -16.706], [-2.34, 6.1, -16.404], [-2.248, 2.476, -16.384], [-7.186, 2.479, -16.38], [-7.269, -1.132, -16.294], [-8.9, -2.928, -15.475], [-8.906, 0.667, -15.475], [-3.982, 0.648, -15.486], [-3.989, 4.317, -15.484], [-1.702, 4.298, -15.043], [-1.709, 0.664, -15.017], [-6.595, 4.271, -15.09], [-6.611, 0.684, -15.074], [-0.241, 6.092, -14.948], [-0.336, 2.469, -14.706], [-5.37, 2.47, -14.462], [-5.446, -1.132, -14.416], [-7.94, 2.48, -14.115], [-2.873, 2.506, -14.06], [-2.687, 6.087, -14.014], [-10.375, -1.152, -12.484], [-4.282, 2.404, -12.402], [-6.153, -1.147, -12.294], [-8.374, 2.477, -12.033], [-2.099, 6.076, -11.949], [-8.308, -0.012, -11.545], [-2.044, 3.57, -11.518], [-6.256, 3.733, -11.388], [-0.018, 0.172, -11.406], [-4.212, 0.092, -11.304], [-8.35, -0.012, -8.947], [-2.077, 3.594, -8.937], [-6.241, 3.621, -8.847], [-10.418, 3.636, -8.841], [-4.185, 0.02, -8.776], [-2.073, 6.003, -8.078], [-8.338, 2.387, -8.078], [-6.296, -1.191, -8.045], [-10.422, -1.183, -8.046], [-4.146, 2.442, -8.036], [-10.426, -1.204, -5.5], [-6.256, -1.204, -5.5], [-8.341, 2.408, -5.5], [-2.085, 6.019, -5.5], [-4.17, 2.408, -5.5], [-8.341, 0.0, -4.666], [-4.17, 0.0, -4.666], [-6.256, 3.612, -4.666], [0.0, 0.0, -4.666], [-2.085, 3.612, -4.666], [-8.341, 0.0, -2.112], [-4.17, 0.0, -2.112], [-6.256, 3.612, -2.112], [0.0, 0.0, -2.112], [-2.085, 3.612, -2.112], [-10.426, -1.204, -1.277], [-6.256, -1.204, -1.277], [-8.341, 2.408, -1.277], [-2.085, 6.019, -1.277], [-4.17, 2.408, -1.277], [-10.426, -1.204, 1.277], [-6.256, -1.204, 1.277], [-8.341, 2.408, 1.277], [-2.085, 6.019, 1.277], [-4.17, 2.408, 1.277], [-8.341, 0.0, 2.112], [-4.17, 0.0, 2.112], [-6.256, 3.612, 2.112], [0.0, 0.0, 2.112], [-2.085, 3.612, 2.112], [-8.341, 0.0, 4.666], [-4.17, 0.0, 4.666], [-6.256, 3.612, 4.666], [0.0, 0.0, 4.666], [-2.085, 3.612, 4.666], [-10.426, -1.204, 5.5], [-6.256, -1.204, 5.5], [-8.341, 2.408, 5.5], [-2.085, 6.019, 5.5], [-4.17, 2.408, 5.5], [-2.118, 6.035, 8.021], [-6.356, -1.117, 8.035], [-4.121, 2.498, 8.051], [-10.282, -1.19, 8.07], [-8.383, 2.318, 8.098], [-6.317, 3.668, 8.619], [-4.218, 0.068, 8.706], [-1.962, 3.625, 8.783], [-0.011, 7.235, 8.834], [-8.324, 0.013, 9.343], [-4.453, -0.44, 11.176], [-6.188, 3.499, 11.198], [-1.162, 3.586, 11.316], [-0.694, -0.054, 11.331], [-8.006, -0.076, 11.933], [-6.347, -1.656, 12.063], [-1.381, 1.695, 12.564], [-1.352, 5.426, 12.626], [-2.853, -0.054, 12.678], [-7.643, 3.591, 12.764], [-2.8, 3.582, 12.856], [-10.003, -0.054, 12.984], [-5.032, 3.599, 13.119], [-9.838, 3.56, 13.113], [-5.149, 0.068, 13.186], [-8.081, 1.537, 13.706], [-8.172, -1.65, 13.794], [-3.435, 1.748, 13.971], [-3.417, 5.408, 14.028], [-5.667, -1.813, 14.328], [-5.66, 1.823, 14.415], [0.01, 1.771, 14.37], [0.081, 5.355, 14.377], [-1.61, -0.048, 14.786], [-1.558, 3.56, 14.814], [-6.955, 3.592, 14.939], [-6.775, -0.026, 15.148], [-9.466, 3.581, 15.691], [-4.272, -0.022, 15.706], [-9.445, -0.041, 15.656], [-4.275, 3.579, 15.636], [-8.039, 1.763, 16.084], [-2.864, 5.398, 16.166], [-8.033, -1.826, 16.121], [-2.862, 1.768, 16.133], [-0.609, 5.378, 16.52], [-5.782, -1.861, 16.624], [-0.617, 1.77, 16.529], [-5.798, 1.804, 16.669], [-7.488, 3.576, 17.418], [-2.279, -0.028, 17.389], [-7.509, -0.029, 17.472], [-2.298, 3.578, 17.368], [-10.468, 3.574, 17.786], [-5.261, -0.037, 17.864], [-10.461, -0.034, 17.773], [-5.227, 3.587, 17.888], [-9.066, 1.78, 18.302], [-3.82, 5.391, 18.374], [-9.073, -1.848, 18.306], [-3.823, 1.767, 18.372], [-1.241, 5.381, 19.064], [-6.43, -1.839, 19.18], [-1.243, 1.782, 19.05], [-6.429, 1.778, 19.191], [-7.884, 3.58, 19.619], [-2.588, -0.035, 19.634], [-7.878, -0.034, 19.654], [-2.601, 3.583, 19.621], [-10.149, 3.57, 19.992], [-4.828, -0.034, 20.078], [-10.141, -0.024, 19.983], [-4.824, 3.58, 20.095], [-8.451, 1.778, 20.867], [-3.161, 5.388, 20.918], [-8.467, -1.845, 20.861], [-3.152, 1.771, 20.895], [-0.276, 5.384, 21.272], [-5.41, -1.835, 21.324], [-0.305, 1.774, 21.212], [-5.413, 1.77, 21.326], [-6.875, 3.591, 21.745], [-1.637, -0.047, 21.818], [-6.878, -0.049, 21.765], [-1.643, 3.591, 21.809], [-9.479, 3.574, 22.452], [-4.241, -0.013, 22.679], [-9.483, -0.03, 22.442], [-4.242, 3.557, 22.688]]}}], "notes_on_the_results": {"notes": ["in cells 1, 2 and 3 the two interfaces together are rich in the semiconductor's anions, as the search could choose among a face's endings and add atoms; a real contact with fewer to draw on could have another barrier", "at electron barriers under 0.18 eV the Fermi level is inside r²SCAN's own conduction band, whose electrons may hold the barrier up", "the search could add or remove atoms at the chemical potentials given, as if from a reservoir, and the interface energy includes what that gained; had the two crystals been their only source, with pure elements left over, the same cells would give 1.97 J/m², or less if those elements reacted in turn", "the calculated gap is 0.2 to 0.4 eV narrower than the measured one"]}, "run_times": ["structure search with the learned potential PET-MAD, 4 runs (127 to 288 atoms): 1,017 to 1,608 s each on 16 vCPUs (AMD EPYC).", "r²SCAN relaxation in our DFT code (288 atoms): 304 s on 60 vCPUs (AMD EPYC).", "r²SCAN single point in our DFT code (288 atoms): 1,209 s on 60 vCPUs (AMD EPYC).", "r²SCAN relaxation in our DFT code, 2 runs (127 to 172 atoms): 125 to 213 s each on 16 vCPUs (AMD EPYC).", "r²SCAN single point in our DFT code, 2 runs (127 to 172 atoms): 297 to 444 s each on 16 vCPUs (AMD EPYC, Intel Xeon)."]}